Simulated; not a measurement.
{"reaction": "Sn(vinyl)4 → Sn(vinyl)3 + vinyl", "what": "Loss of vinyl from tetravinyltin as a radical, in the gas", "ligands": {"vinyl": "vinyl"}, "about": "Each species is calculated as one uncharged molecule in vacuum, in its lowest form found, whatever its form in a real solid, liquid or vapour. Molecules are chosen to fill series, and some have never been made.", "series": ["Loss of vinyl from M(vinyl)4 as a radical, in the gas", "Loss of X from SnX4 as a radical, in the gas", "Loss of vinyl from Sn(vinyl)Z3 as a radical, in the gas"], "method": {"program": "The DFT code, in Gaussian basis sets, with all electrons and scalar relativity (X2C).", "structures": "Shapes, conformers and spins were searched with the learned potential OrbMol-v2. The lowest few of each spin were then relaxed in PBE0-D3(BJ), which also gave the harmonic vibrations. That used x2c-TZVPPall on C and H, and the energies' basis on other atoms.", "energies": "Single points on those structures, each with a search for lower electronic states, in x2c-TZVPPall (quadruple zeta from K on) with added diffuse functions, and with no counterpoise correction. Open shells are unrestricted, and so is a singlet where that lowers it. Each species has the spin that is lowest in ωB97M-V, which is the main method. ωB97M(2) is a double hybrid.", "CCSD(T)": "On restricted Hartree–Fock orbitals, in x2c-TZVPPall, plus MP2's change on going to x2c-QZVPPall with added diffuse functions. Hf to Hg instead have cc-pwCVTZ-PP and cc-pwCVQZ-PP, with core potentials. The valence is correlated, with any shells just under it, and the rest is frozen. It isn't extrapolated to a complete basis.", "thermal_terms": "An ideal gas at 1 bar, of rigid rotors with PBE0-D3(BJ)'s unscaled harmonic vibrations. The entropy of modes under about 100 cm⁻¹ is damped by Grimme's formula. Only one conformer counts, so entropies and free energies of floppy molecules are rough. All the methods share these terms, and the spin–orbit shift.", "charges_and_bond_orders": "Intrinsic charges and spin populations come from the DFT code's own form of intrinsic atomic orbitals, and bond orders are Wiberg–Mayer indices in similar orbitals.", "spin_orbit_coupling": "Its shift is that of self-consistent two-component PBE0, in a triple-zeta basis with spin–orbit core potentials on heavy atoms. A light degenerate radical has its first-order lowering instead, and a free F, Cl or Br atom has its hydride's shift plus that lowering (an atom's from the DFT code's built-in PBE atom)."}, "check_against_measurements": "This reaction counts as unchecked, as the check had too few cases like it. On 36 measured main-group bond enthalpies (nearly all to H, halogens or alkyls, and none of them to Ga or In), ωB97M-V is off by a mean of 10 kJ/mol (3.1%), and passes the marks that were set beforehand.", "check_of_the_search": "Of 139 random reactions that were searched again, with 2.5 times the effort and other random starts, 0 of 263 species and 2 of 32 saddles came out over 4 kJ/mol lower. The largest fall in a barrier was 41 kJ/mol (13%). The reaction enthalpies moved by a mean of 0.1 kJ/mol (0.04%). That leaves out 1 whose repeat hadn't ended.", "products_less_reactants": {"enthalpy_at_298_K_kJ_per_mol": {"ωB97M-V": 319.6, "PBE0-D3(BJ)": 306.3, "r²SCAN-D4": 285.1, "ωB97M(2)": 325.4, "CCSD(T)": 321.4}, "agreement": "The 5 values agree on its sign. They span 40 kJ/mol, or 13% of ωB97M-V's.", "its_parts_kJ_per_mol": {"ωB97M-V electronic energy": 333.3, "spin–orbit shift": -0.2, "PBE0-D3(BJ) zero-point energy": -15.8, "heating to 298 K": 2.3}, "PBE0-D3(BJ)_entropy_at_298_K_J_per_mol_K": 173, "ωB97M-V_Gibbs_energy_at_1_bar_kJ_per_mol": {"298 K": 268, "500 K": 232, "700 K": 195}, "D3(BJ)_dispersion's_part_of_PBE0's_value_kJ_per_mol": 11.0}, "the_broken_bond_in_PBE0-D3(BJ)": {"ligand": "vinyl", "distances_Å": {"Sn–C": 2.133}, "bond_order": 0.85, "relaxed_force_constant_N_per_m": 222, "ligand's_intrinsic_charge_e": -0.28, "ligand's_Bader_charge_e": -0.41, "electronic_energy_to_part_the_unrelaxed_fragments_kJ_per_mol": 340, "their_relaxation_afterwards_kJ_per_mol": {"the rest": -2, "the ligand": -18}}, "ceilings_on_the_rate": {"method": "A rough ceiling, as no path was searched: the equilibrium constant, times the rate at which the two products would rejoin if every collision of hard spheres 5 Å across did so, and at most kT/h. A barrier to rejoining, a change of spin or the need to line up makes the real rate lower, perhaps by powers of ten. It's the forward rate alone, in the high-pressure limit, so a small molecule at a reactor's pressure can be far slower, and a surface far faster. The rates aren't checked against measurements, and an error of 10 kJ/mol changes one 8-fold at 300 °C. The methods share their entropies, whose error can be tenfold too, and isn't in the spread.", "200 °C": {"log10_of_the_rate_per_s": {"ωB97M-V": -16.2, "PBE0-D3(BJ)": -14.7, "r²SCAN-D4": -12.4, "ωB97M(2)": -16.9, "CCSD(T)": -16.4}, "spread_across_methods_in_powers_of_ten": 4.5, "in_ωB97M-V": {"set_by": "the products' parting", "ΔH_kJ_per_mol": 319, "log10_of_the_prefactor_of_exp(−ΔH/RT)_per_s": 19.0}}, "300 °C": {"log10_of_the_rate_per_s": {"ωB97M-V": -10.0, "PBE0-D3(BJ)": -8.8, "r²SCAN-D4": -6.9, "ωB97M(2)": -10.6, "CCSD(T)": -10.2}, "spread_across_methods_in_powers_of_ten": 3.7, "in_ωB97M-V": {"set_by": "the products' parting", "ΔH_kJ_per_mol": 318, "log10_of_the_prefactor_of_exp(−ΔH/RT)_per_s": 18.9}}, "400 °C": {"log10_of_the_rate_per_s": {"ωB97M-V": -5.7, "PBE0-D3(BJ)": -4.7, "r²SCAN-D4": -3.0, "ωB97M(2)": -6.2, "CCSD(T)": -5.9}, "spread_across_methods_in_powers_of_ten": 3.1, "in_ωB97M-V": {"set_by": "the products' parting", "ΔH_kJ_per_mol": 317, "log10_of_the_prefactor_of_exp(−ΔH/RT)_per_s": 18.9}}}, "species": [{"species": "Sn(vinyl)4", "name": "tetravinyltin", "formula": "C8H12Sn", "spin": "singlet", "starts_relaxed": {"by the learned potential": 48, "by DFT, until clearly higher": 3}, "in_PBE0-D3(BJ)": {"bonds_to_the_centre": [{"ligand": "vinyl", "count": 4, "distances_Å": {"Sn–C": 2.132}, "bond_order": 0.85, "relaxed_force_constant_N_per_m": 223, "ligand's_intrinsic_charge_e": -0.28}], "angles_degrees": {"C–Sn–C": [108, 109, 111, 112]}, "centre's_charge_e": {"intrinsic": 1.13, "Bader": 1.66}, "dipole_moment_D": 0.07, "highest_filled_level_eV": -7.48, "orbital_gap_eV": 6.94, "zero_point_energy_kJ_per_mol": 439.3, "entropy_at_298_K_J_per_mol_K": 486, "strongest_harmonic_infrared_bands_[cm⁻¹,km/mol]": [[482, 100], [539, 84], [997, 80], [1005, 59], [3114, 87]], "atoms_Å": "Sn 0.000 0.000 0.000; C -0.336 1.606 2.574; C 0.369 1.517 1.452; H -0.144 2.375 3.317; H -1.143 0.915 2.803; H 1.164 2.239 1.280; C -0.974 0.505 -2.849; C -0.012 0.792 -1.979; H -1.807 -0.145 -2.595; H -0.977 0.905 -3.859; H 0.795 1.448 -2.295; C 2.302 -1.542 1.283; C 1.506 -1.494 0.220; H 3.069 -2.304 1.396; H 2.224 -0.821 2.092; H 1.629 -2.241 -0.561; C -2.031 -2.109 0.871; C -1.902 -0.879 0.386; H -1.170 -2.734 1.090; H -3.004 -2.550 1.074; H -2.802 -0.300 0.189"}}, {"species": "Sn(vinyl)3", "name": "trivinyltin", "formula": "C6H9Sn", "spin": "doublet", "⟨S²⟩_in_ωB97M-V": 0.753, "starts_relaxed": {"by the learned potential": 48, "by DFT, until clearly higher": 3}, "in_PBE0-D3(BJ)": {"bonds_to_the_centre": [{"ligand": "vinyl", "count": 3, "distances_Å": {"Sn–C": 2.139}, "bond_order": 0.89, "relaxed_force_constant_N_per_m": 202, "ligand's_intrinsic_charge_e": -0.27}], "angles_degrees": {"C–Sn–C": [109]}, "centre's_charge_e": {"intrinsic": 0.81, "Bader": 1.2}, "centre's_intrinsic_spin_population": 0.78, "dipole_moment_D": 0.43, "highest_filled_level_eV": -5.38, "orbital_gap_eV": 2.71, "zero_point_energy_kJ_per_mol": 327.3, "entropy_at_298_K_J_per_mol_K": 425, "strongest_harmonic_infrared_bands_[cm⁻¹,km/mol]": [[523, 97], [987, 76], [1041, 47], [1261, 38], [3114, 54]], "atoms_Å": "Sn 0.000 0.000 0.000; C 2.088 -1.107 -1.948; C 1.607 -1.218 -0.713; H 1.671 -0.413 -2.671; H 2.920 -1.714 -2.297; H 2.071 -1.925 -0.030; C -1.867 1.272 -2.067; C -0.632 1.300 -1.576; H -2.188 1.950 -2.854; H -2.614 0.566 -1.716; H 0.070 2.035 -1.962; C -1.572 -2.591 0.444; C -1.635 -1.266 0.546; H -0.698 -3.100 0.048; H -2.399 -3.230 0.743; H -2.533 -0.813 0.957"}}, {"species": "vinyl", "name": "vinyl radical", "formula": "C2H3", "smiles": "[CH]=C", "spin": "doublet", "⟨S²⟩_in_ωB97M-V": 0.762}], "run_times": ["search over shapes, conformers and spins, with the learned potential OrbMol-v2, 3 runs (5 to 21 atoms): 14 to 304 s each on 4 vCPUs (AMD EPYC).", "PBE0-D3(BJ) relaxations and vibrations, in the DFT code, 2 runs (16 to 21 atoms): 494 to 733 s each on 8 vCPUs (AMD EPYC).", "single points in four functionals, with PBE0's charges and bond orders, in the DFT code, 2 runs (16 to 21 atoms): 100 to 179 s each on 8 vCPUs (AMD EPYC).", "PBE0-D3(BJ) relaxations and vibrations, in the DFT code (5 atoms): 19 s on 4 vCPUs (AMD EPYC).", "single points in four functionals, with PBE0's charges and bond orders, in the DFT code (5 atoms): 16 s on 4 vCPUs (AMD EPYC).", "PBE0 single points without and with spin–orbit coupling, in the DFT code (21 atoms): 19 s on 8 vCPUs (AMD EPYC).", "CCSD(T) in a triple-zeta basis, and MP2 in a quadruple-zeta one, in the DFT code (21 atoms): 461 s on 32 vCPUs (AMD EPYC).", "PBE0 single points without and with spin–orbit coupling, in the DFT code, 2 runs (5 to 16 atoms): 5 to 70 s each on 4 vCPUs (AMD EPYC).", "CCSD(T) in a triple-zeta basis, and MP2 in a quadruple-zeta one, in the DFT code (16 atoms): 1,452 s on 16 vCPUs (AMD EPYC).", "CCSD(T) in a triple-zeta basis, and MP2 in a quadruple-zeta one, in the DFT code (5 atoms): 8 s on 4 vCPUs (AMD EPYC).", "PBE0-D3(BJ) single points of the two unrelaxed fragments, in the DFT code (16 atoms): 10 s on 8 vCPUs (AMD EPYC)."]}